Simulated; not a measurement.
{"formula": "Mg3Pd3In", "space_group": "R-3m", "property": "optical response and colour of a metal", "method": {"name": "r²SCAN", "program": "dft", "known_error": "In our tests on 21 metals, its reflectance near 633 nm missed the measured one by 4 percentage points in the median, but by 19 to 28 in copper, TiN and AuAl₂, and in an earlier test by 38 in VN."}, "notes": ["The spectrum is that of independent particles, without local fields or spin–orbit coupling. The free electrons' damping isn't calculated, but taken as 0.1 eV. The transitions between bands are smeared by 0.1 eV, and their lifetimes, which would smooth peaks and dips, are left out.", "A reflectance is a flat surface's at normal incidence, and the colour is that of its mirror reflection in daylight. They and ε are means over polarisations. The film is free-standing and has that mean ε, and the sunlight is AM1.5G. The sphere is far smaller than the wavelength, and a value for a range is a mean over photon energy. The dip is the lowest clear local minimum from 390 to 750 nm, and its place is only rough.", "The lowest plasmon is taken as the first energy at which ε₁ rises through zero with an ε₂ under 2, or under 5 if that zero is sharp."], "structure": {"cell": {"a": 8.96, "c": 5.482}, "sites": [["Mg", "9d", 0.5, 0, 0.5], ["Pd", "9e", 0.5, 0, 0], ["In", "3b", 0, 0, 0.5]], "relaxed_in": "r²SCAN", "starting_structure": "a calculated one from the Alexandria database"}, "values": {"unscreened_plasma_energy_of_free_electrons_eV": 5.6, "least_unscreened_plasma_energy_over_polarisations_eV": 5.48, "polarisation_of_plasmon_and_onset": "none, as they are those of the mean ε", "lowest_plasmon_eV": null, "interband_onset_eV": null, "reflectance_percent": {"450 nm": 39, "550 nm": 74, "633 nm": 81, "650 nm": 82}, "permittivity_at_633_nm": {"ε1": -14, "ε2": 6.4}, "dip_in_reflectance": {"wavelength_nm": 440, "reflectance_percent": 37}, "interband_ε2": {"0.5 eV": 81, "0.75 eV": 57, "1 eV": 47, "1.25 eV": 25, "1.5 eV": 14, "2 eV": 5.6, "3 eV": 7.8, "5 eV": 4.5}, "plasmonic_quality_−ε1/ε2_at_633_nm": 2.2, "colour_CIELAB": {"L*": 88, "a*": -2, "b*": 29, "C*": 29}, "sunlight_absorbed_by_an_opaque_piece_percent": 26, "daylight_through_a_10_nm_film_percent": 52, "width_of_hyperbolic_range_eV": 0.0, "absorption_of_a_small_sphere_in_water_um2_per_um3": {"400 to 700 nm": 34, "700 to 1350 nm": 2.7}, "mean_interband_ε2_from_800_to_2500_nm": 43}, "ground_state": {"method": "r²SCAN", "program": "dft", "energy_above_hull_meV_per_atom": 32, "magnetic_order": "none"}, "notes_on_the_results": {"notes": ["The free electrons' plasma energy is 5.60 eV (5.5 across c and 5.8 along c). The mean ε₁ first rises through zero at 7.60 eV, but with an ε₂ of 2.2 that is too damped to count as a plasmon. With such a loss a zero counts only if its width is under a fifth of its energy, and this one's width is more than that energy. The mean ε has no plasmon up to 24 eV.", "Up to 8 eV, the mean ε₂ of the transitions between bands has a local peak of 7.9 at 3.1 eV. It is already over 1 at 0.3 eV, the lowest energy that is looked at, so no onset is given.", "Between 0.5 and 5 eV, a small sphere of it in water absorbs with its most prominent peak at 2.54 eV, where its cross-section for each volume is 62 μm² per μm³ and ε is −3.8 + 4.3i for the polarisation that absorbs most. By 5 eV that cross-section has risen further, to 101. The sphere's plasmon needs ε₁ near −3.5 and a small ε₂.", "From 7.20 eV to 7.72 eV, ε₁ is negative for one polarisation and positive for another, and that is the widest of several such stretches. But to count as hyperbolic it has to be larger in size than ε₂ in both, and no such range is 0.05 eV wide. Within that stretch it comes nearest at 7.36 eV, where ε is −0.25 + 2.2i across c and 0.17 + 2.3i along c."]}, "run_times": {"this_property": ["r²SCAN single point with independent-particle optics (7 atoms, 8×8×8 k-mesh, 103 bands, k·p interpolation between the k-points): 80 s on 4 vCPUs (AMD EPYC)."]}}